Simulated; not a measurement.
{"step": "RuOF2* → RuF2* + O*", "face": "Ru(0001)", "about": "Part of a network of reactions for the thermal atomic layer deposition of Ru on itself. The slab was cut from the crystal at rev-vdW-DF2's lattice (a = 2.711, c = 4.276 Å), and is 6.4 Å thick, with its lowest 50% of atoms held. In rev-vdW-DF2's tests of this slab with Cl, CO and an adatom, a finer k-mesh than the energies' moved an energy of adsorption by up to 0.01 eV (0.5%), a wider cell (where the site was the same) by 0.01 eV (0.6%), and more held layers by 0.07 eV (3.3%), where the percentages are of those energies' mean size.", "method": "Plane-wave PAW DFT in our DFT code. rev-vdW-DF2 made the structures and vibrations, from starts that learned potentials proposed, and r²SCAN+rVV10, optB88-vdW and RPBE are single points on those structures. optB88-vdW is close kin to rev-vdW-DF2, so their agreement shows little, and RPBE has no dispersion, so it binds large fragments too weakly. A star marks what is adsorbed. Each fragment is alone in its cell on a clean face, where a film that grows is crowded and rough. Energies are electronic, with no zero-point energy unless they say so. The slab is Ru64, with its lowest 32 atoms held, in a cell of 1.02 nm² by 22.5 Å, with a dipole correction. Its k-mesh is 2×2 shifted for structures and 3×3 shifted for energies, which are extrapolated from a Gaussian smearing of 0.2 eV. Each energy had a search for lower electronic states. rev-vdW-DF2's also tested for a magnet, and the other methods have spin only where it found one. Wavenumbers are with the slab held still, so by the reduced mass the stretch of a bond to one of its atoms is too low, by up to about half where that atom is much the lighter. Reactants and products are each at their lowest found, and apart, from runs that aren't among those timed here. Free molecules and solids were relaxed in rev-vdW-DF2 too, in cells and meshes of their own, and each method has one cutoff for them and the slab. Atoms count as bonded within 1.22 times the sum of their covalent radii plus 0.1 Å, and hollows of different stacking aren't told apart.", "search": "The learned potential PET-MAD began 18 scans and 40 guesses with the bonds half made, and refined the lowest, which it also tried at 24 other places. Another learned potential climbed from 32 copies of the lowest tops. DFT tried 3 of the lowest paths, and a lower one may exist. Moves between sites and conformers are taken to be faster than the step. One calculator jumped between all these structures, which is the likely cause of any warning on its trajectory's energy.", "known_errors": ["Against 15 barriers of small molecules on Ru, Rh, Ir and NiAl, derived from measurements (three are those of functionals that match molecular beams, one of them RPBE), the mean absolute error was 0.41 eV (46% of the mean size) in rev-vdW-DF2, 0.50 (55%) in r²SCAN+rVV10, 0.35 (39%) in optB88-vdW and 0.16 (18%) in RPBE. On average rev-vdW-DF2 put the 7 from the gas 0.56 eV (77%) too low, the 5 splittings on the surface 0.29 eV (31%) too low and the 3 recombinations 0.28 eV (22%) too high. In rev-vdW-DF2, 29 differences between them of over 0.2 eV (0.87 on average) were 58% off, and 86% had the right sign. So rev-vdW-DF2 missed our pass mark (0.2 eV and 25%, with differences under 50% off and 85% right in sign). RPBE met it. Trends between faces are barely tested. No measured case had a halogen, a precursor or a large ligand, or was on Mo or a silicide.", "In all 26 whole reactions that were checked against tabulated enthalpies (of metal halides, carbonyls and RuO₄), all four methods put the way from the gaseous precursor to the film too far uphill, by a mean 1.6 to 1.9 eV a molecule (47% to 57% of the mean size). Their spread doesn't show this error, and how it's shared among the steps is unknown.", "A random 162 steps were searched again on PET-MAD alone, about three times as hard and from another seed. In rev-vdW-DF2 its top was over 0.1 eV lower (about 14% of a typical barrier) in 24, and that much higher in 11. Only 10 of the lower ones were converged saddles that lead to the products, and those were at most 0.5 eV lower.", "As a test of the program alone, VASP made r²SCAN+rVV10 single points on the same structures for 1099 steps of smaller fragments without spin. Its barriers differed from our DFT code's by a mean 0.004 eV (0.6% of their mean size), and by at most 0.03."], "outcome": "The top is a saddle that was converged on DFT's forces, with a negative curvature along its mode. DFT relaxations from its two sides gave the structures before and after it. Those could stop at 0.05 eV/Å, so either may be a shelf and no true minimum.", "top_above_the_reactants_eV": {"r²SCAN+rVV10": 0.37, "optB88-vdW": 0.33}, "top_above_the_free_molecule_eV": {"rev-vdW-DF2": -3.86, "r²SCAN+rVV10": -4.27, "optB88-vdW": -3.86, "RPBE": -2.56, "range": "1.71 eV, 47% of their mean size (0.41 eV without RPBE)", "signs": "agree"}, "reaction_energy_eV": {"rev-vdW-DF2": -0.57, "r²SCAN+rVV10": -0.64, "optB88-vdW": -0.56, "RPBE": -0.58, "range": "0.08 eV, 14% of their mean size (0.08 eV without RPBE)", "signs": "agree"}, "rates": {"about": "By transition-state theory, at kT/h over the highest in free energy of the top and the two sides, with no tunnelling, diffusion or count of equivalent paths. Where two fragments meet, a constant is per site, and is to be multiplied by both coverages. The adsorbate's atoms vibrate harmonically on a rigid slab, with imaginary modes and those under 50 cm⁻¹ raised to that, which understates the entropy of what is loosely bound.", "°C": [200, 300, 400], "forward": {"rev-vdW-DF2_zero_point_change_to_the_top_eV": -0.03, "rev-vdW-DF2_prefactor_over_the_top_at_300_°C_per_s": "1.1e+13", "log10_rate_constant_per_s": {"rev-vdW-DF2": [9.5, 10.2, 10.6], "r²SCAN+rVV10": [9.4, 10.1, 10.5], "optB88-vdW": [9.8, 10.4, 10.8], "RPBE": [9.5, 10.2, 10.7], "range": [0.4, 0.3, 0.3], "range_without_RPBE": [0.4, 0.3, 0.3]}}, "backward": {"rev-vdW-DF2_zero_point_change_to_the_top_eV": -0.03, "rev-vdW-DF2_prefactor_over_the_top_at_300_°C_per_s": "7.0e+12", "log10_rate_constant_per_s": {"rev-vdW-DF2": [3.2, 4.9, 6.1], "r²SCAN+rVV10": [2.3, 4.2, 5.5], "optB88-vdW": [3.5, 5.2, 6.3], "RPBE": [3.1, 4.8, 6.1], "range": [1.2, 1.0, 0.8], "range_without_RPBE": [1.2, 1.0, 0.8]}}, "from_the_gas": {"about": "Of an ideal gas that is trapped at every collision, and then either leaves or takes this step, on 15 sites a nm².", "collisions_per_site_and_s_at_10_Pa": [6500.0, 5900.0, 5400.0], "log10_chance_per_collision": {"rev-vdW-DF2": [0.0, 0.0, 0.0], "r²SCAN+rVV10": [0.0, 0.0, 0.0], "optB88-vdW": [0.0, 0.0, 0.0], "RPBE": [0.0, 0.0, 0.0], "range": [0.0, 0.0, 0.0], "range_without_RPBE": [0.0, 0.0, 0.0]}}}, "in_rev-vdW-DF2": {"apart": {"RuOF2*": "Ru to 3 Ru; F to 1 Ru; O to 2 Ru", "RuF2*": "Ru to 3 Ru; F to 1 Ru", "O*": "O to 3 Ru"}, "along_the_path": {"before": {"parting_Ru1–O4_Å": 1.98, "bonded": "Ru to 3 Ru; F to 1 Ru; O to 2 Ru"}, "top": {"eV_against_the_top_on_the_structures_mesh": 0.0, "parting_Ru1–O4_Å": 2.48, "bonded": "Ru to 3 Ru; F to 1 Ru; O to 3 Ru"}, "after": {"eV_against_the_top_on_the_structures_mesh": -0.75, "parting_Ru1–O4_Å": 3.12, "bonded": "Ru to 3 Ru; F to 3 Ru; O to 3 Ru"}}, "at_the_top": {"bonds_to_the_slab_Å": {"Ru1–Ru(s)": [2.32, 2.54, 2.58], "F2–Ru(s)": [2.19], "O4–Ru(s)": [1.98, 2.03, 2.27]}, "own_bonds_Å": {"Ru1–F2": 2.11, "Ru1–F3": 1.87}, "bader_charge_e": -1.21, "bader_charges_e": {"Ru1": 0.82, "F2": -0.62, "F3": -0.55, "O4": -0.86}, "work_function_eV": {"clean": 5.3, "with_it": 6.08}, "d_band_centre_of_the_bonded_atoms_when_clean_eV": -1.46, "largest_move_of_a_slab_atom_Å": 0.15, "wavenumbers_cm-1": "214i 59 78 117 148 150 199 249 335 355 485 612", "structure_Å": "Ru1 0.00 0.00 1.86; F2 -1.62 1.34 2.06; F3 -0.03 -0.31 3.71; O4 1.39 -1.99 1.37; Ru(s) -1.20 -0.71 0.01; Ru(s) 1.66 -0.56 0.03; Ru(s) 0.30 1.80 0.04; Ru(s) -2.41 1.73 0.06; Ru(s) 0.22 -3.01 0.07; Ru(s) 2.97 -2.96 0.07"}}, "notes": ["Past the top further bonds part, to give RuF* + F* + O*, so the path doesn't end at the equation's products, and any backward rate follows only from detailed balance.", "No barrier was sought between the gas and its adsorbed state."], "doubts": ["Some of these results are doubtful; see the notes after them."], "notes_on_the_results": {"doubts": ["Each method takes the free molecule at its own lowest spin, with 0 unpaired electrons in rev-vdW-DF2, but 2 in r²SCAN+rVV10. On the surface they all began from rev-vdW-DF2's spin, so one that favours another may bind it too weakly, by up to several tenths of an eV."]}, "run_times": ["a search for a fragment's poses with the learned potential PET-MAD (68 atoms): 380 s on 16 vCPUs (AMD EPYC).", "a search for a step's saddles with the learned potential PET-MAD (68 atoms): 555 s on 16 vCPUs (AMD EPYC).", "rev-vdW-DF2 search for a saddle and its ends in our DFT code, with the learned potential PET-MAD choosing the steps, 2 runs (68 atoms): 473 to 2,047 s each on 16 vCPUs (AMD EPYC).", "rev-vdW-DF2 relaxation of a slab in our DFT code (64 atoms): 29 s on 16 vCPUs (AMD EPYC).", "rev-vdW-DF2 single point on a slab in our DFT code, with a search for lower electronic states, 3 runs (64 to 68 atoms): 16 to 310 s each on 16 vCPUs (AMD EPYC).", "r²SCAN+rVV10 single point on a slab in our DFT code, with a search for lower electronic states, 2 runs (64 to 68 atoms): 119 to 130 s each on 16 vCPUs (AMD EPYC).", "optB88-vdW single point on a slab in our DFT code, with a search for lower electronic states, 2 runs (64 to 68 atoms): 32 to 76 s each on 16 vCPUs (AMD EPYC).", "RPBE single point on a slab in our DFT code, with a search for lower electronic states, 2 runs (64 to 68 atoms): 24 to 50 s each on 16 vCPUs (AMD EPYC).", "searches for saddles and their ends with a learned potential, and not DFT (68 atoms): 8 s on one shared H100.", "rev-vdW-DF2 force constants of an adsorbate by finite differences in our DFT code (68 atoms): 330 s on 16 vCPUs (AMD EPYC)."]}